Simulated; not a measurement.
{"formula": "CoAl2", "space_group": "Fddd", "property": "optical response and colour of a metal", "method": {"name": "r²SCAN", "program": "dft", "known_error": "In our tests on 21 metals, its reflectance near 633 nm missed the measured one by 4 percentage points in the median, but by 19 to 28 in copper, TiN and AuAl₂, and in an earlier test by 38 in VN."}, "notes": ["The spectrum is that of independent particles, without local fields or spin–orbit coupling. The free electrons' damping isn't calculated, but taken as 0.1 eV. The transitions between bands are smeared by 0.1 eV, and their lifetimes, which would smooth peaks and dips, are left out.", "A reflectance is a flat surface's at normal incidence, and the colour is that of its mirror reflection in daylight. They and ε are means over polarisations. The film is free-standing and has that mean ε, and the sunlight is AM1.5G. The sphere is far smaller than the wavelength, and a value for a range is a mean over photon energy. The dip is the lowest clear local minimum from 390 to 750 nm, and its place is only rough.", "The lowest plasmon is taken as the first energy at which ε₁ rises through zero with an ε₂ under 2, or under 5 if that zero is sharp. The strongest peak of energy loss can lie far higher. Over 8 eV ε₁ often grazes zero, so the plasmon can be many eV wide, and another zero could have counted. Its energy hasn't been tested against measurement.", "The remaining notes are on the crystal's structure and ground state.", "r²SCAN puts the magnetic metals Cr, Fe and Co too low in energy beside many of their compounds, so one that has been made can seem unstable, most of all where that element is among its competing phases."], "caution": "The crystal's structure or ground state is in some doubt; see the notes after the results.", "values": {"unscreened_plasma_energy_of_free_electrons_eV": 3.99, "least_unscreened_plasma_energy_over_polarisations_eV": 3.34, "polarisation_of_plasmon_and_onset": "along a", "lowest_plasmon_eV": 18.81, "interband_onset_eV": null, "reflectance_percent": {"450 nm": 41, "550 nm": 42, "633 nm": 46, "650 nm": 46}, "permittivity_at_633_nm": {"ε1": 1.7, "ε2": 14}, "dip_in_reflectance": {"wavelength_nm": 470, "reflectance_percent": 40}, "interband_ε2": {"0.5 eV": 71, "0.75 eV": 48, "1 eV": 26, "1.25 eV": 19, "1.5 eV": 14, "2 eV": 13, "3 eV": 14, "5 eV": 11}, "colour_CIELAB": {"L*": 71, "a*": 3, "b*": 2, "C*": 3}, "sunlight_absorbed_by_an_opaque_piece_percent": 45, "daylight_through_a_10_nm_film_percent": 35, "width_of_hyperbolic_range_eV": 0.0, "absorption_of_a_small_sphere_in_water_um2_per_um3": {"400 to 700 nm": 13, "700 to 1350 nm": 7.7}, "mean_interband_ε2_from_800_to_2500_nm": 33}, "structure": {"origin_choice": 2, "cell": {"a": 4.668, "b": 8.682, "c": 16.023}, "sites": [["Co", "16g", 0.125, 0.125, 0.2541], ["Al", "16f", 0.125, 0.2799, 0.125], ["Al", "16g", 0.125, 0.125, 0.5326]], "relaxed_in": "r²SCAN", "starting_structure": "a guess, made by putting other elements into another crystal's structure, and relaxing or resizing it with learned potentials"}, "ground_state": {"method": "r²SCAN", "program": "dft", "energy_above_hull_meV_per_atom": 95, "magnetic_order": "none"}, "notes_on_the_results": {"notes": ["The free electrons' plasma energy is 3.99 eV (4.7 along a, 3.3 along b and 3.8 along c). The plasmon is given for light polarised along a, where the crystal conducts best. That polarisation's ε₁ first rises through zero at 2.03 eV, but with an ε₂ of 12 that is too damped to count as a plasmon. The lowest zero that is sharp, or has little loss, is the plasmon at 18.81 eV.", "Up to 8 eV, the mean ε₂ of the transitions between bands has a local peak of 22 at 3.7 eV. For light polarised along a, the ε₂ of the transitions between bands is already over 1 at 0.3 eV, the lowest energy that is looked at, so no onset is given. A clear window, in which it stays under 1 just above the plasmon, is looked for only where the plasmon lies under 5 eV.", "At 633 nm, by axis, ε is −0.72 + 13i along a, 7.3 + 9.3i along b and −1.5 + 19i along c. Depending on the polarisation, it reflects 48% along a, 35% along b and 55% along c, a contrast of 20 points.", "The absorption of a small sphere of it in water has no strong, clear peak between 0.5 and 5 eV, but rises to 48 μm² per μm³ by 5 eV. The sphere's plasmon needs ε₁ near −3.5 and a small ε₂.", "From 1.50 eV to 2.31 eV, ε₁ is negative for one polarisation and positive for another, and that is the widest of several such stretches. But to count as hyperbolic it has to be larger in size than ε₂ in both, and no such range is 0.05 eV wide. Within that stretch it comes nearest at 1.62 eV, where ε is −3.6 + 13i along a, 2.5 + 9.3i along b and −4.2 + 18i along c.", "The remaining notes are on the crystal's structure and ground state.", "Another structure of this formula, one from Alexandria in space group Fd-3m, lies 50 meV per atom below the crystal."]}, "run_times": {"this_property": ["r²SCAN single point with independent-particle optics (12 atoms, 384 k-points, 192-point k-mesh for the optics, 119 bands, k·p interpolation between the k-points): 1.9 min on 4 vCPUs (Intel Xeon)."]}}